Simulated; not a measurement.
{"formula": "RbGaH2", "space_group": "Pnma", "property": "lattice thermal conductivity", "of": {"temperature_K": 600}, "method": {"name": "the phonons' Boltzmann equation with three-phonon, four-phonon and isotope scattering, and wave-like tunnelling between branches, on forces from r²SCAN", "program": "The DFT code, phono3py 4.13 and FourPhonon 1.3, with our own scripts for the force constants", "known_error": "In our tests near 300 K, some in PBEsol, crystals that were too anharmonic for this method or had imaginary modes came out at 0.3 to 4 times the measured value."}, "notes": ["Wavevectors q are in the reciprocal axes of the conventional cell.", "The remaining notes are on the crystal's structure and ground state.", "The gap in r²SCAN is typically 20 to 30% too narrow, by our tests."], "caution": "Some of these results are doubtful; see the notes after them.", "structure": {"cell": {"a": 7.464, "b": 4.488, "c": 9.462}, "sites": [["Rb", "4c", 0.1235, 0.25, 0.1746], ["Ga", "4c", 0.0629, 0.25, 0.5342], ["H", "4c", 0.1003, 0.25, 0.7057], ["H", "4c", 0.2757, 0.25, 0.4821]], "relaxed_in": "r²SCAN", "starting_structure": "a measured one, of the deuterated compound, from the Crystallography Open Database"}, "values": {"conductivity_W_per_m_K": null}, "ground_state": {"method": "r²SCAN", "program": "dft", "energy_above_hull_meV_per_atom": 0, "magnetic_order": "none"}, "notes_on_the_results": {"notes": ["The conductivity isn't settled, since in displacements as large as thermal motion's at 600 K the cubic forces are 31.6% of the harmonic ones, and we trust force constants of the lattice at rest only up to 30%. The fitted force constants give no imaginary phonon.", "The calculation gives its phonons a mean width of 12.9% of their frequencies, which is too wide for the method, whose limit is 8%. That width may be the method's error, since the crystal has stiff bonds, with phonons up to 1598 cm⁻¹, and where such bonds swing, as in a molecular ion, this method can overstate four-phonon scattering. Without four-phonon scattering, whose calculated rates are unsure once they are so high, the mean width would be 5.1%. The solution itself came to 0.95 W/(m K), as a mean over directions. That and the figures below may be far off, and count as no values. In our tests, crystals that were too anharmonic mostly came out at 0.4 to 0.9 times their measured conductivities, but CuI at 4 times. The force constants were fitted to the forces in 86 randomly displaced supercells, with Born charges found by perturbation theory with r²SCAN.", "By direction, the solution came to 0.61 W/(m K) along a, 1.42 along b and 0.82 along c.", "The heat capacity is 1.74 MJ/(m³ K). In displacements as large as classical thermal motion's, the cubic forces are 32% of the harmonic ones. The strongest bonds set that figure, which says little of a loosely held atom. Over all the modes, most of which carry little heat, the phonons' widths are on average 12.9% of their frequencies, and would be 5.1% without four-phonon scattering. Four-phonon collisions make 23% of the scattering of those that carry the heat.", "Half of the heat is carried by phonons below 42 cm⁻¹, and nine tenths below 221, in a spectrum that reaches 1598 and whose widest gap runs from 838 to 1472. Half is carried by free paths of over 4.3 nm, in modes that hold 2.0% of the heat capacity. Half is carried by phonons that are faster than 1.7 km/s, and half by those that live longer than 2.8 ps. These medians follow whichever modes still carry the heat, so more scattering can raise them. Those figures are of the mean over directions. In the worst one, half of the heat is carried by modes that hold 0.37% of the heat capacity, and the carriers' velocities have a median component that way of 1.2 km/s, and their lifetimes a median of 4.4 ps. In the best, those are 3.1%, 1.6 km/s and 1.9 ps.", "By frequency, in steps of 100 cm⁻¹ from zero, the shares of the heat are 77, 9, 7, 0, 0 and 3%, with 3% above 600. By branch, counted from the lowest at each wavevector, the first 6 carry 17, 16, 21, 3, 6 and 2%, and the other 42 together 35%.", "These are the 8 modes with the largest shares of the heat on this mesh of 455 wavevectors, each with its number of equivalent wavevectors, its frequency, speed and lifetime, and their joint share: branch 3 at q = (0, 1/13, 0), ×2, 24 cm⁻¹, 4.1 km/s, 25 ps, 5.7%; branch 3 at q = (1/7, 1/13, 0), ×4, 29 cm⁻¹, 3.6 km/s, 8.0 ps, 2.8%; branch 3 at q = (0, 1/13, 1/5), ×4, 31 cm⁻¹, 3.6 km/s, 5.8 ps, 2.2%; branch 3 at q = (0, 0, 1/5), ×2, 18 cm⁻¹, 2.5 km/s, 18 ps, 2.1%; branch 3 at q = (1/7, 1/13, 1/5), ×8, 35 cm⁻¹, 3.0 km/s, 3.9 ps, 1.9%; branch 2 at q = (1/7, 1/13, 1/5), ×8, 24 cm⁻¹, 2.0 km/s, 7.3 ps, 1.4%; branch 1 at q = (0, 1/13, 1/5), ×4, 16 cm⁻¹, 1.7 km/s, 16 ps, 1.4%; branch 1 at q = (1/7, 1/13, 1/5), ×8, 17 cm⁻¹, 1.6 km/s, 10.0 ps, 1.3%. The modes nearest Γ also stand for the longer waves that the mesh misses, so their shares, and those of the lowest frequencies, depend on the mesh. The four-phonon rates are sampled at random, so the lifetime and share of a mode that is scattered mostly that way can be far off.", "It would be 29% higher without four-phonon scattering, 1% higher with one isotope of each element, and 1% lower by relaxation times, which treat every collision as resisting the flow. Tunnelling between modes gives 31% of it, or 0.30 W/(m K), which is left out of the shares of the heat above. Our own correction for the longest sound waves, which phono3py's mesh samples poorly, gives 8% of the conductivity. In grains of 100 nm, whose walls scatter every phonon, it is 0.87 W/(m K), or 92% as much. That includes 0.30 W/(m K) of tunnelling, which was calculated again with the walls' scattering added to the modes' widths. Of the heat in those grains, tunnelling aside, half is carried below 47 cm⁻¹ and nine tenths below 230, and the lowest three branches carry 49%. With tunnelling, the conductivity within such a grain is 0.57 W/(m K) along a, 1.29 along b and 0.76 along c. Tunnelling isn't calculated again for the mean values without four-phonon scattering and with one isotope of each element, but is held at 0.30 W/(m K).", "By the fitted force constants, the lowest optical mode at Γ is 47 cm⁻¹, moving the atoms mostly along b, with 62% of its kinetic energy on Rb and 37% on Ga; and the lowest mode of the waves that double the cell, at q = (1/2, 0, 1/2), is 31 cm⁻¹, with 58% of its kinetic energy on Ga and 41% on Rb. Under 40 cm⁻¹ the fit can be off by tens of cm⁻¹, and can hide a weak instability. A mode can be low because its atoms are heavy, so these shares needn't show which atom is held most loosely.", "At 600 K its phonons are strongly damped. Heat then also shifts their frequencies, which is left out, and can change the value by a third or more. The widths and the four-phonon share may be too high, and the conductivity too low, since the crystal has stiff bonds, with phonons up to 1598 cm⁻¹, and where such bonds swing, as in a molecular ion, this method can overstate four-phonon scattering. Hydrogen's zero-point motion is large, and its effect on the force constants is left out. In our test, r²SCAN gave LiH 1.5 times its measured conductivity, and NaH 3 times a pressed pellet's.", "A separate calculation of its harmonic spectrum, by frozen waves, found no imaginary mode at its own wavevectors."]}, "run_times": {"this_property": ["Drawing of randomly displaced supercells: 2 s on 4 vCPUs (AMD EPYC).", "r²SCAN single point, 90 runs: from 7 s (48 atoms, 2×2×2 k-mesh) to 22 s (80 atoms, 8 k-points) on 16 vCPUs (AMD EPYC), summing to 17 min.", "r²SCAN DFPT permittivity and Born charges with their ground state (16 atoms, 54 k-points, 588-point k-mesh for the density and further k-points of its own for the field's response): 2.4 min on 16 vCPUs (AMD EPYC).", "phono3py and FourPhonon, phonon Boltzmann transport with three-phonon scattering and randomly sampled four-phonon processes, after a fit of force constants to given forces (16 atoms, 455 three-phonon q-points): 3.0 min on 16 vCPUs (AMD EPYC).", "Together these used 6.1 vCPU-hours."]}}